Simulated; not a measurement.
{"formula": "Li4BeBr6", "space_group": "Cc", "property": "refractive index and optical absorption", "method": {"name": "r²SCAN+rVV10 by independent particles, moved to HSE06's gap, without excitons, local fields, phonons or spin–orbit coupling", "program": "dft", "known_error": "In our tests on 54 crystals with direct gaps over 1.2 eV, it missed the refractive index measured below the gap by 3% on average, while Abbe numbers were about a quarter too high, and absorption near the edge was often only half the measured."}, "notes": ["The onsets rest on HSE06's gap, which is too narrow in such halides, and leave out excitons, which lower a real edge and so take back part of that error. In our tests on five, that gap lay from 1.5 eV under the measured edge of absorption to 0.3 above it.", "The remaining notes are on the crystal's structure and ground state.", "The gap of a halide in r²SCAN+rVV10 is typically 25 to 35% too narrow, by our tests."], "caution": "Some of these results are doubtful; see the notes after them.", "structure": {"cell": {"a": 12.526, "b": 7.189, "c": 12.523, "beta": 110.11}, "sites": [["Li", "4a", 0, 0.0732, 0], ["Li", "4a", 0.1393, 0.2861, 0.3452], ["Li", "4a", 0.3269, 0.3899, 0.6952], ["Li", "4a", 0.35, 0.1069, 0.0075], ["Be", "4a", 0.0761, 0.2331, 0.7588], ["Br", "4a", 0.1271, 0.4784, 0.6863], ["Br", "4a", 0.14, 0.015, 0.2035], ["Br", "4a", 0.1465, 0.2548, 0.9427], ["Br", "4a", 0.3278, 0.2459, 0.5098], ["Br", "4a", 0.392, 0.2679, 0.2023], ["Br", "4a", 0.4542, 0.2685, 0.8878]], "relaxed_in": "r²SCAN+rVV10", "starting_structure": "a calculated one from the Alexandria database"}, "values": {"refractive_index_at_long_wavelengths": 1.74, "electronic_permittivity": 3.02, "refractive_index_at_589_nm": 1.77, "birefringence_at_long_wavelengths": 0.003, "birefringence_at_589_nm": 0.004, "abbe_number": 40, "onset_of_direct_absorption_at_1_per_μm_eV": 6.17, "onset_above_band_gap_eV": 0.12, "onset_of_direct_absorption_at_10_per_μm_eV": 7.24, "direct_absorption_at_589_nm_per_μm": 0, "efficiency_of_an_ideal_solar_cell_0.5_μm_thick_by_direct_absorption_percent": 0.0}, "ground_state": {"method": "r²SCAN+rVV10", "program": "dft", "energy_above_hull_meV_per_atom": 16, "magnetic_order": "none"}, "notes_on_the_results": {"notes": ["Every transition is moved up by 0.58 eV, which makes the least direct gap 6.05 eV, as in HSE06. That is also its band gap.", "The transition across r²SCAN+rVV10's least direct gap, at Γ, is allowed: its Kane energy 2|p|²/m is 1.44 eV, as a mean over polarisations. Another strong transition lies only 0.12 eV higher, and isn't counted.", "Some polarisation reaches 1 per μm at 6.10 eV, and at 6.20 eV all of them do, a spread of 0.11 eV. The first polarisation lies at 22° from a and the last at 44° from c, 88° apart.", "Up to 13 eV, the mean ε₂, smoothed by 0.1 eV, has peaks of 6.5 at 8.2 eV and 6.0 at 10.0 eV.", "Spin–orbit coupling, which is left out, narrows the band gap by 0.10 eV, and may move the onsets by as much."]}, "run_times": {"this_property": ["HSE06 single point with band energies (22 atoms, 15 k-points, bands at 5 k-points): 30 s on 16 vCPUs (Intel Xeon).", "r²SCAN+rVV10 single point with independent-particle optics (22 atoms, 32 k-points, 153 bands, k·p interpolation between the k-points): 13 s on 16 vCPUs (AMD EPYC).", "r²SCAN+rVV10 single point with independent-particle optics (22 atoms, 32 k-points, 1 k-point for the optics, 56 empty bands): 42 s on 16 vCPUs (Intel Xeon).", "Together these used 23 vCPU-minutes."]}}